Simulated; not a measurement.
{"formula": "Ag2CdSiSe2S2", "space_group": "C2", "property": "orbital make-up of the electronic states", "method": {"name": "r²SCAN, with Löwdin's projections of the states", "program": "our DFT code", "known_error": "In our tests on 61 crystals, our DFT code and VASP agreed within 0.05 eV on a centre and 1 point on a share nine times in ten, but another choice of orbitals often changes a share by 10 to 60% of itself, and typically moves a centre by 0.1 eV, or by 0.3 for an early metal's d and 0.7 for a metal's p."}, "notes": ["Our DFT code projects the states on free atoms' orbitals, made orthogonal by Löwdin's method, and our own script averages over energy, so counts and shares are approximate.", "A shell's centre is the mean energy of the middle 80% of its filled states, over all its element's atoms, and its marks are the means around their 10% and 90% points. Its count includes its share of the bonds, so a formally empty shell has one too.", "In our tests against measurement (in arXiv:1505.05245 and arXiv:2007.11150), r²SCAN put the d states of Zn and Cd 1.6 to 3.2 eV too high.", "Energies are from the valence-band top, and states are counted down to −12 eV, or −17 for Cd 4d, Si 3p, Se 4p and S 3p. A shell may have gaps between its marks, so its centre is a mean and needn't be a level. Weight in a distant band can pull a mark far out, and the centre too.", "The shares of the highest filled and the lowest empty state are means over any states that are degenerate with them. Those within 0.3 eV can differ, since a flatter band nearby can outweigh that state.", "These states are calculated without spin–orbit coupling, which would split Se 4p.", "The remaining notes are on the crystal's structure and ground state.", "r²SCAN puts Cu's and Ag's filled d levels too high, so such a compound's gap is typically 0.6 to 1.1 eV too narrow, and can close."], "caution": "Some of these results are doubtful; see the notes after them.", "values": {"filled_shells": {"Ag 4d": {"electrons_per_atom": 9.9, "centre_eV": -3.22, "lower_mark_eV": -4.4, "upper_mark_eV": -1.5}, "Cd 4d": {"electrons_per_atom": 10.0, "centre_eV": -8.56, "lower_mark_eV": -8.8, "upper_mark_eV": -8.2}, "Si 3p": {"electrons_per_atom": 2.2, "centre_eV": null, "lower_mark_eV": null, "upper_mark_eV": -2.4}, "Se 4p": {"electrons_per_atom": 4.8, "centre_eV": -2.79, "lower_mark_eV": -5.5, "upper_mark_eV": -0.6}, "S 3p": {"electrons_per_atom": 4.9, "centre_eV": -3.37, "lower_mark_eV": -6.2, "upper_mark_eV": -0.8}}, "shares_within_0.3_eV_of_the_valence_band_top_percent": {"Se 4p": 43, "S 3p": 29, "Ag 4d": 24, "Si 3p": 1, "the rest": 3}, "shares_within_0.3_eV_of_the_conduction_band_bottom_percent": {"Se 4p": 8, "S 3p": 4, "Ag 4d": 2, "the rest": 85}, "shares_of_the_highest_filled_state_percent": {"Se 4p": 43, "S 3p": 33, "Ag 4d": 22, "the rest": 1}, "shares_of_the_lowest_empty_state_percent": {"Se 4p": 5, "Ag 4d": 2, "S 3p": 1, "the rest": 92}}, "structure": {"cell": {"a": 13.061, "b": 5.675, "c": 5.685, "beta": 115.06}, "sites": [["Ag", "4c", 0.2498, 0, 0.2875], ["Cd", "2a", 0, 0.5184, 0], ["Si", "2b", 0, 0.0255, 0.5], ["Se", "4c", 0.1207, 0.7959, 0.8344], ["S", "4c", 0.1065, 0.2337, 0.3819]], "relaxed_in": "r²SCAN", "starting_structure": "a calculated one from the Open Quantum Materials Database"}, "ground_state": {"method": "r²SCAN", "program": "our DFT code", "energy_above_hull_meV_per_atom": 33, "magnetic_order": "none"}, "notes_on_the_results": {"notes": ["Part of Si 3p lies far down, among the s bands, which pull its lower mark down to −13.4 eV, and can pull its centre too, which comes out at −6.95 eV, so neither is given as a value.", "The rest of the states lies in shells that aren't named, such as most elements' outer s, or in no orbital, as between the atoms. At the conduction-band bottom it is so large that the named shells are a poor description. Most metals' empty p shells aren't projected on, so their neighbours' counts and shares take in part of that weight."]}, "run_times": {"this_property": ["Our DFT code, r²SCAN single point with density of states (8 atoms, 5×5×5 k-mesh, 11×11×11 k-mesh for the density of states): 26 s on 16 vCPUs (AMD EPYC)."]}}